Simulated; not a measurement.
{"formula": "C11H10Cl2N2", "space_group": "Cc", "property": "refractive index and optical absorption", "method": {"name": "r²SCAN+rVV10 by independent particles, moved to HSE06's gap, without excitons, local fields, phonons or spin–orbit coupling", "program": "dft", "known_error": "In our tests on three crystals of molecules or rare-gas atoms the refractive index was 6 to 9% too high, partly because their relaxed cells are denser than the measured ones."}, "notes": ["Local fields, which are strong in a molecule or a molecular ion, would lower the index most along its bonds, and can halve the birefringence.", "The onsets rest on HSE06's gap, which is too narrow in such crystals, and leave out excitons, which lower a real edge and so take back much of that error, or reverse it. In our two tests, that gap lay 0.3 and 0.4 eV above the measured edge of absorption.", "The remaining notes are on the crystal's structure and ground state.", "In a crystal of molecules, the gap in r²SCAN+rVV10 was typically 35 to 45% narrower than by G₀W₀ in our tests."], "values": {"refractive_index_at_long_wavelengths": 1.84, "electronic_permittivity": 3.4, "refractive_index_at_589_nm": 1.92, "refractive_index_at_589_nm_by_polarisation": {"along a": 1.84, "along b": 1.89, "perpendicular to the ab plane": 2.01}, "birefringence_at_long_wavelengths": 0.147, "birefringence_at_589_nm": 0.176, "abbe_number": 15, "onset_of_direct_absorption_at_1_per_μm_eV": 3.76, "onset_above_band_gap_eV": 0.01, "onset_of_direct_absorption_at_10_per_μm_eV": 3.79, "direct_absorption_at_589_nm_per_μm": 0, "efficiency_of_an_ideal_solar_cell_0.5_μm_thick_by_direct_absorption_percent": 0.4}, "structure": {"cell": {"a": 4.568, "b": 17.454, "c": 13.205, "beta": 100.6}, "sites": [["C", "4a", 0, 0.0024, 0], ["C", "4a", 0.0147, 0.0206, 0.8959], ["C", "4a", 0.0791, 0.3638, 0.1388], ["C", "4a", 0.1492, 0.4037, 0.9323], ["C", "4a", 0.1814, 0.0434, 0.0798], ["C", "4a", 0.1913, 0.2831, 0.1275], ["C", "4a", 0.1792, 0.4277, 0.834], ["C", "4a", 0.2058, 0.0797, 0.8756], ["C", "4a", 0.3034, 0.4418, 0.0187], ["C", "4a", 0.3682, 0.1005, 0.0585], ["C", "4a", 0.3749, 0.1186, 0.9556], ["H", "4a", 0.0209, 0.2414, 0.1363], ["H", "4a", -0.0031, 0.3573, 0.9386], ["H", "4a", 0.0486, 0.3723, 0.2179], ["H", "4a", 0.0487, 0.3982, 0.7687], ["H", "4a", 0.1772, 0.0298, 0.1597], ["H", "4a", 0.2101, 0.0941, 0.7963], ["H", "4a", 0.2642, 0.274, 0.0544], ["H", "4a", 0.3342, 0.4627, 0.1741], ["H", "4a", 0.3586, 0.1314, 0.5892], ["H", "4a", 0.5103, 0.1317, 0.1192], ["N", "4a", 0.2779, 0.4233, 0.1163], ["N", "4a", 0.3517, 0.4841, 0.8129], ["Cl", "4a", 0.103, 0.3068, 0.4297], ["Cl", "4a", 0.51, 0.2618, 0.2263]], "relaxed_in": "r²SCAN+rVV10", "starting_structure": "a measured one from the Crystallography Open Database"}, "ground_state": {"method": "r²SCAN+rVV10", "program": "dft", "energy_above_hull_meV_per_atom": 280, "magnetic_order": "none"}, "notes_on_the_results": {"notes": ["Every transition is moved up by 0.71 eV, which makes the least direct gap 3.76 eV, as in HSE06. That is also its band gap, to within 0.02 eV.", "The transition across r²SCAN+rVV10's least direct gap, at Γ, is weak: its Kane energy 2|p|²/m is 0.57 eV, as a mean over polarisations. The first transition at that point whose mean Kane energy is 1 eV or more lies 0.71 eV higher. But absorption is strong just above that gap, so the transition across the least direct gap doesn't describe the edge.", "Some polarisation reaches 1 per μm at 3.76 eV, and at 3.85 eV all of them do, a spread of 0.09 eV. The first polarisation lies at 24° from c and the last at 29° from a, 84° apart.", "Up to 11 eV, the mean ε₂, smoothed by 0.1 eV, has peaks of 4.1 at 3.9 eV, 4.1 at 4.6 eV, 3.2 at 5.7 eV and 1.5 at 6.9 eV."]}, "run_times": {"this_property": ["HSE06 single point with band energies (50 atoms, 20 k-points, bands at 5 k-points): 45 s on 16 vCPUs (AMD EPYC).", "r²SCAN+rVV10 single point with independent-particle optics (50 atoms, 45 k-points, 202 bands, k·p interpolation between the k-points): 48 s on 16 vCPUs (AMD EPYC).", "r²SCAN+rVV10 single point with independent-particle optics (50 atoms, 45 k-points, 1 k-point for the optics, 71 empty bands): 41 s on 16 vCPUs (AMD EPYC).", "Together these used 36 vCPU-minutes."]}}